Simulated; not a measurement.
{"formula": "Y3O4Cl", "space_group": "Cmcm", "property": "electronic permittivity and Born charges", "method": {"name": "HSE06 perturbation theory, with the ions held, on the structure from r²SCAN", "program": "dft", "known_error": "In our tests of HSE06 on 19 crystals without moments, the electronic permittivity was typically 2% from the measured one, and at worst 35% too low."}, "notes": ["The indices and the reflectance, at normal incidence, hold well below the gap and above the vibrations, and the polarisability is by Clausius and Mossotti's relation. A single permittivity is a mean over directions, and the single index and the reflectance follow from the mean electronic permittivity. The principal indices are listed lowest first, and the birefringence is their spread.", "Tensors have x along a and y in the plane of a and b, and a Born tensor is that of the atom at its site's listed position, with a row for each direction of the field. An element's sites are numbered in the structure's order.", "The structure's stability wasn't tested in HSE06.", "The remaining notes are on the crystal's structure and ground state.", "The gap in r²SCAN is typically 20 to 30% too narrow, by our tests."], "structure": {"cell": {"a": 4.025, "b": 11.62, "c": 11.602}, "sites": [["Y", "4c", 0, 0.3763, 0.25], ["Y", "8f", 0, 0.3204, 0.6013], ["O", "4c", 0, 0.5611, 0.25], ["O", "4c", 0, 0.8022, 0.25], ["O", "8f", 0, 0.267, 0.0886], ["Cl", "4a", 0, 0, 0]], "relaxed_in": "r²SCAN", "starting_structure": "a calculated one from the Materials Cloud three-dimensional crystals database, as copied in the data set Massive Atomic Diversity"}, "values": {"electronic_permittivity": 3.42, "refractive_index": 1.85, "principal_refractive_indices": [1.833, 1.855, 1.857], "birefringence": 0.025, "reflectance_below_the_gap": 0.089, "electronic_polarisability_Å3_per_formula_unit": 14.4, "electronic_permittivity_tensor": [[3.44, 0, 0], [0, 3.36, 0], [0, 0, 3.45]], "born_charges_e": [{"site": "Y1", "mean": 3.6, "tensor": [[3.66, 0, 0], [0, 3.84, 0], [0, 0, 3.29]]}, {"site": "Y2", "mean": 3.63, "tensor": [[3.67, 0, 0], [0, 3.24, 0.23], [0, 0.15, 3.99]]}, {"site": "O1", "mean": -2.41, "tensor": [[-1.24, 0, 0], [0, -3.32, 0], [0, 0, -2.66]]}, {"site": "O2", "mean": -2.33, "tensor": [[-2.77, 0, 0], [0, -1.91, 0], [0, 0, -2.33]]}, {"site": "O3", "mean": -2.39, "tensor": [[-2.73, 0, 0], [0, -1.84, -0.12], [0, -0.12, -2.6]]}, {"site": "Cl", "mean": -1.34, "tensor": [[-1.54, 0, 0], [0, -1.42, -0.22], [0, -0.24, -1.07]]}]}, "ground_state": {"method": "r²SCAN", "program": "dft", "energy_above_hull_meV_per_atom": 13, "magnetic_order": "none"}, "run_times": {"this_property": ["HSE06 single point (16 atoms, 12 k-points): 11 s on 16 vCPUs (Intel Xeon).", "HSE06 DFPT permittivity and Born charges with their ground state (16 atoms, 12 k-points, further k-points of its own for the field's response): 34 s on 16 vCPUs (AMD EPYC).", "Together these used 12 vCPU-minutes."]}}